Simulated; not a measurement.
{"formula": "NaUO2(BO3)", "space_group": "Pbcm", "property": "surface energy and band edges", "of": {"face": "(1 0 0)", "termination": "Na, with O at 0.31 Å beneath it as cut"}, "method": {"name": "r²SCAN on a slab, with HSE06 for the band edges that are marked so", "program": "dft", "known_error": "In our tests on ten faces, ionisation energies were on average 0.4 eV off in HSE06 and 0.8 in r²SCAN, and up to 1.1 and 1.7 too low (MgO), and seven faces' affinities 0.3 and 0.4 eV off on average, and up to 0.9 and 1.2; the surface energy is untested."}, "notes": ["The band edges are the crystal's own, and leave out the face's states in the gap.", "The cut breaks 10.9 Na–O (2.38 Å) bonds per nm², for the two new faces together.", "The slab is bare and stoichiometric. A learned potential (PET-OMat) chose its cut and starting positions, from which r²SCAN relaxed it, with its middle held. A reconstruction may have been missed.", "The remaining notes are on the crystal's structure and ground state.", "Where empty 5f levels set the gap, that in r²SCAN can be far narrower than a hybrid functional's, and we haven't tested it against measurement.", "With spin–orbit coupling a gap in r²SCAN is usually too narrow, so it needn't be nearer the real one than the gap without."], "values": {"surface_energy_J_per_m2": 0.4, "ionisation_energy_eV": 6.33, "electron_affinity_eV": 4.05, "ionisation_energy_hse06_eV": 7.09, "electron_affinity_hse06_eV": 3.17, "gap_at_face_eV": 2.12, "filled_surface_states_above_valence_top_eV": 0.16, "tensile_surface_stress_averaged_over_directions_N_per_m": 0.0, "outer_atoms_move_out_from_slab_middle_A": {"Na": -0.35}}, "structure": {"cell": {"a": 5.819, "b": 10.651, "c": 6.869}, "sites": [["Na", "4c", 0.1064, 0.25, 0], ["U", "4d", 0.4, 0.5662, 0.25], ["B", "4d", 0.2964, 0.8513, 0.25], ["O", "4d", 0.16, 0.4576, 0.25], ["O", "4d", 0.1773, 0.741, 0.25], ["O", "4d", 0.3525, 0.1724, 0.25], ["O", "8e", 0.3666, 0.5887, 0.5826]], "relaxed_in": "r²SCAN", "starting_structure": "a measured one from the Crystallography Open Database", "slab": {"atoms": 96, "thickness_A": 17.5, "surface_cell": {"a": 6.87, "b": 10.65, "gamma": 90.0}}}, "ground_state": {"method": "r²SCAN", "program": "dft", "energy_above_hull_meV_per_atom": 0, "magnetic_order": "none"}, "notes_on_the_results": {"notes": ["The band edges in HSE06 rest on its gap for the crystal, of 3.92 eV. Spin–orbit coupling, which is left out, may narrow this gap, as it does those of UO₃'s forms by 0.4 to 1.0 eV (Wei et al., 2025). Without it, HSE06's gaps for four of those are 0.3 to 1.3 eV wider than the measured ones. A uranyl group also absorbs light from about 2.5 eV (Skrodzki et al., 2018, Sci. Rep. 8, 11629), by an excitation within the group, which a band gap leaves out.", "The values leave out spin–orbit coupling, which takes the crystal's gap from 2.28 to 2.10 eV, and can move both band edges."]}, "run_times": {"this_property": ["The learned potential PET-OMat, first guess at the structure, which DFT may not use (32 atoms): 15 s on 4 vCPUs (Intel Xeon).", "The learned potential PET-OMat, screening and relaxations of candidate slabs, 4 runs: from 3.7 min (at most 128 atoms, 1 face) to 25 min (at most 128 atoms, 14 faces) on 16 vCPUs, summing to 40 min.", "r²SCAN relaxation in a fixed cell, 6 runs (cell with vacuum): from 10 s (32 atoms, 9 k-points, 6 steps) to 2.1 min (160 atoms, 4 k-points, 7 steps) on 16 vCPUs (AMD EPYC), summing to 4.3 min.", "r²SCAN single point, 6 runs (cell with vacuum): from 16 s (64 atoms, 6 k-points) to 92 s (160 atoms, 6 k-points) on 16 vCPUs (AMD EPYC), summing to 3.4 min.", "r²SCAN single point, 6 runs: from 18 s (32 atoms, 36 k-points) to 42 s (64 atoms, 4 k-points, cell with vacuum) on 4 vCPUs, summing to 2.6 min.", "r²SCAN single point with band energies, 3 runs (cell with vacuum): from 36 s (64 atoms, 12 k-points, bands at 22 k-points) to 3.0 min (160 atoms, 6 k-points, bands at 14 k-points) on 16 vCPUs (AMD EPYC), summing to 4.5 min.", "r²SCAN single point with band energies, 2 runs (32 atoms, bands at 1 k-point): 17 s (18 k-points) and 19 s (24 k-points) on 4 vCPUs (AMD EPYC).", "HSE06 single point, 3 runs: from 1.8 min (32 atoms, 24 k-points) to 12 min (64 atoms, 4 k-points, cell with vacuum) on 16 vCPUs (AMD EPYC), summing to 18 min.", "HSE06 single point (96 atoms, 4 k-points, cell with vacuum): 37 min on 32 vCPUs (Intel Xeon).", "Together these used 39 vCPU-hours.", "These runs were for 3 cuts of its faces together."]}}